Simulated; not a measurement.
{"molecule": "FeI2(CO)3", "what": "How tricarbonyldiiodoiron ionises, takes up an electron and breaks into ions, in the gas", "formula": "C3FeI2O3", "ligands": {"CO": "carbonyl"}, "about": "Each species is calculated as one molecule in vacuum, in its lowest form found. Molecules are chosen to fill series, and some have never been made.", "series": ["The ions of Fe(CO)3X2, in the gas", "The ions of FeIₙ(CO)3, in the gas", "The ions of FeI2(CO)ₙ, in the gas", "Ions by the loss of X from Fe(CO)3X2, in the gas", "Ions by the loss of I from FeI2(CO)ₙ, in the gas", "Ions by the loss of CO from Fe(CO)3X2, in the gas", "Ions by the loss of CO from FeIₙ(CO)3, in the gas", "Ions by the loss of CO from FeI2(CO)ₙ, in the gas"], "method": {"program": "PySCF 2.15.1, with density fitting. Our own code converges most of its orbitals, by direct minimisation, moves the atoms, and does some of its sums in a faster order.", "structures": "Relaxed in ωB97X-D3(BJ) and def2-TZVP (def2-SVP on C and H past 12 atoms), with core potentials beyond Kr, and with diffuse s and p functions for an anion. Differences of its forces gave the harmonic vibrations. Hirshfeld's charges and spins rest on spherical, spin-restricted Hartree–Fock atoms in their ground configurations, with fractional fillings.", "search": "A neutral's shapes, conformers and spins were searched with the learned potential OrbMol-v2, and then with DFT. Each ion was relaxed in its likely spins, first in def2-SVP, from the neutral's structure, from forms that the potential proposed and, with up to 8 atoms, from stretched and bent ones. It's the lowest form that any start reached, even if its bonds changed. Other isomers weren't searched for, and may lie lower.", "energies": "Differences of single points on those structures, with all electrons and scalar relativity (X2C), in x2c-TZVPPall with diffuse s, p and d functions (on H, x2c-TZVPall with a diffuse s). Each electronic state is the lowest found in ωB97X-D3(BJ), and the other methods start from it. Open shells are unrestricted, and so is a singlet where that was found to lower it. The main method is ωB97M-V, whose VV10 term is added after convergence, and B2GP-PLYP is a double hybrid. Each species has the spin that is lowest in ωB97M-V, unless all three other functionals put another lower. PBE0, and r²SCAN more so, tend to spread a hole or an extra electron too widely, which makes such ions too stable. An anion counts only if it holds its electron, in ωB97M-V and at its own structure, since the energy of one that doesn't depends on the basis.", "shared_terms": "Every method's value includes the same spin–orbit shift, from two-component X2C with Boettger's screening, in a split-valence basis, with 30% exact and 70% non-collinear Slater exchange, whose spin part is scaled where a transition metal's spin would otherwise change. In tests that scaling itself lowered a state by up to 0.14 eV (2% of an ionisation energy), and which states had it isn't recorded. The shift can also miss much of a degenerate level's lowering, which matters most in small radicals of heavy metals. Adiabatic values and thresholds are for 0 K, with the same unscaled zero-point energies. Vertical ones have none. An affinity is positive where the anion lies below the neutral.", "neutrals_whose_search_was_refined_in_PBE0-D3(BJ)_in_dft": ["CO"]}, "checks_against_measurements": ["On 24 measured vertical ionisation energies of transition metals' compounds (d⁰ and d¹⁰ halides and oxides, metallocenes and two carbonyls), ωB97M-V is off by a mean of 0.22 eV (2.3%), which passes the limit of 5% that was set beforehand, as do its trends. It had no case like this one, so this counts as unchecked.", "On 23 measured adiabatic ionisation energies of transition metals' compounds (small oxides, carbonyls, Cp compounds and three monofluorides), ωB97M-V is off by a mean of 0.22 eV (2.9%), which passes the limit of 5% that was set beforehand, as do its trends. It had no case like this one, so this counts as unchecked.", "On 36 measured adiabatic electron affinities of transition metals' compounds (mostly oxides and carbonyls, with only two halides), ωB97M-V is off by a mean of 0.20 eV (9.8%), which passes the limit of 12% that was set beforehand, as do its trends. It had no case like this one, so this counts as unchecked.", "On 14 measured vertical detachment energies (two thirds of them of metal halides' closed-shell anions), ωB97M-V is off by a mean of 0.13 eV (2.7%), but that is too few to judge. It gave no value for 1 more. Its mean signed error is -2.0%, and its largest is 0.22 eV. Its differences between related molecules are 17% off, and 5 of the 5 that are clearly not zero have the right sign. The other methods' mean errors are PBE0-D3(BJ) 11.1% on 14, r²SCAN-D4 15.0% on 14, B2GP-PLYP-D3(BJ) 5.4% on 14, CCSD(T) 1.2% on 14.", "On 16 measured thresholds of dissociative ionisation (of halomethanes, three hydrides and three carbonyls), ωB97M-V is off by a mean of 0.25 eV (2.1%), which passes the limit of 3% that was set beforehand, as do its trends. It had no case like this one, so this counts as unchecked.", "Vertical affinities and the other thresholds have no check of their own."], "check_of_the_search": "120 of these molecules, of up to 25 atoms, were drawn at random and calculated again from other starts, with twice the search. Of 63 main-group ones, 59 kept their ionisation energies and adiabatic affinity within 0.05 eV (about 0.5% of an ionisation energy), and in 1 a value changed by over 0.2 eV or only one search found the ion. Of 57 with a transition metal, 54 kept their ionisation energies and adiabatic affinity within 0.05 eV (about 0.5% of an ionisation energy), and in none a value changed by over 0.2 eV or only one search found the ion.", "check_in_a_second_code": "Psi4 1.11 repeated ωB97M-V's single points for 56 small molecules drawn at random, from its own first guess and with no search for the electronic state. Of 99 adiabatic ionisation energies and affinities, 88 agree within 0.02 eV (about 0.2% of an ionisation energy, or 1% of an affinity), and 9 differ by over 0.1 eV. In 8 of those Psi4's total energies are the higher, as they would be if it stopped in a higher state. The median difference is 0.3 meV. ", "doubts": ["ωB97X-D3(BJ)'s bonds from iodine to heavy atoms are often 1 to 2% shorter than PBE0-D3(BJ)'s, and probably too short and stiff. We estimate that this lowers every method's vertical affinity and detachment energy by about 0.05 eV for each iodine, and by up to 0.3 eV (10 to 17%) in SnI4.", "Some of these results are doubtful; see the notes after them."], "ionisation": {"vertical_ionisation_energy": {"eV": {"ωB97M-V": 8.57, "PBE0-D3(BJ)": 8.21, "r²SCAN-D4": 8.01, "B2GP-PLYP-D3(BJ)": 8.44}, "agreement": "They agree on its sign, and span 0.56 eV (7% of ωB97M-V's).", "of_which_eV": {"spin–orbit": -0.05}}, "adiabatic_ionisation_energy": {"the_ion_is": "rearranged", "eV": {"ωB97M-V": 8.64, "PBE0-D3(BJ)": 8.62, "r²SCAN-D4": 8.69, "B2GP-PLYP-D3(BJ)": 8.65}, "agreement": "They agree on its sign, and span 0.07 eV (1% of ωB97M-V's).", "of_which_eV": {"zero-point": -0.01}}, "the_ion's_relaxation_from_the_neutral's_structure_in_ωB97M-V_eV": 0.03, "the_orbital_that_is_emptied_in_ωB97M-V": {"percent_on": {"Fe 3d": 70, "I 5p": 27}, "rms_radius_Å": 1.7, "without_that_electron_it_is_a": "quartet"}, "notes": ["FeI2(CO)3⁺ has 1 new I–I contact at a bonding distance (3.04 Å).", "A spectrum is unlikely to show the adiabatic value, since that form is so unlike the neutral, and a barrier may lie between them."]}, "attachment": {"vertical_electron_affinity": {"eV": {"ωB97M-V": 2.63, "PBE0-D3(BJ)": 2.6, "r²SCAN-D4": 2.83, "B2GP-PLYP-D3(BJ)": 3.11}, "agreement": "They agree on its sign, and span 0.51 eV (19% of ωB97M-V's).", "of_which_eV": {"spin–orbit": -0.03}}, "adiabatic_electron_affinity": {"eV": {"ωB97M-V": 3.16, "PBE0-D3(BJ)": 3.32, "r²SCAN-D4": 3.73, "B2GP-PLYP-D3(BJ)": 4.15}, "agreement": "They agree on its sign, and span 0.99 eV (31% of ωB97M-V's).", "of_which_eV": {"zero-point": -0.02, "spin–orbit": -0.03}}, "anion's_vertical_detachment_energy": {"eV": {"ωB97M-V": 3.64, "PBE0-D3(BJ)": 3.63, "r²SCAN-D4": 3.53, "B2GP-PLYP-D3(BJ)": 4.45}, "agreement": "They agree on its sign, and span 0.92 eV (25% of ωB97M-V's).", "of_which_eV": {"spin–orbit": -0.05}}, "the_ion's_relaxation_from_the_neutral's_structure_in_ωB97M-V_eV": -0.55, "the_extra_electron's_orbital_in_the_relaxed_anion_in_ωB97M-V": {"percent_on": {"Fe 3d": 70, "I 5p": 17, "C 2p": 4}, "rms_radius_Å": 1.6, "note": "One of the two states is a broken-symmetry singlet, which can make this orbital too local.", "without_that_electron_it_is_a": "singlet"}}, "breaking": {"a_threshold_is": "The least energy that an electron has to bring, for two parts at rest in their lowest forms. An ion can appear later than that, since no barrier or rate of breaking is calculated, and attachment happens only at the molecule's resonances, which aren't calculated either. A negative threshold means that the step gives out energy. To break a bond into neutrals or an ion pair, an electron usually has to excite the molecule first, which can take several eV more than the energy given. Only the breaks that are listed were calculated, and another, such as one within a ligand or the loss of H2 or HX, may need less.", "breaks": [{"parts": [{"species": "FeI(CO)3", "name": "tricarbonyliodoiron", "spins": {"FeI(CO)3": "doublet", "FeI(CO)3⁺": "quintet", "FeI(CO)3⁻": "triplet"}, "in_ωB97M-V_eV": {"adiabatic ionisation energy": 7.53, "adiabatic electron affinity": 2.59}}, {"species": "I", "name": "iodine atom", "spins": {"I": "doublet", "I⁺": "triplet", "I⁻": "singlet"}, "in_ωB97M-V_eV": {"adiabatic ionisation energy": 10.32, "adiabatic electron affinity": 2.92}}], "thresholds": [{"bond dissociation energy at 0 K": "FeI2(CO)3 → FeI(CO)3 + I", "eV": {"ωB97M-V": 1.62, "PBE0-D3(BJ)": 1.59, "r²SCAN-D4": 1.35, "B2GP-PLYP-D3(BJ)": 0.88}, "agreement": "They agree on its sign, and span 0.74 eV (46% of ωB97M-V's).", "of_which_eV": {"zero-point": 0.01, "spin–orbit": -0.26}}, {"dissociative ionisation": "e⁻ + FeI2(CO)3 → FeI(CO)3⁺ + I + 2 e⁻", "eV": {"ωB97M-V": 9.15, "PBE0-D3(BJ)": 9.43, "r²SCAN-D4": 9.89, "B2GP-PLYP-D3(BJ)": 9.39}, "agreement": "They agree on its sign, and span 0.74 eV (8% of ωB97M-V's).", "of_which_eV": {"zero-point": -0.08, "spin–orbit": -0.27}, "dissociation_energy_of_FeI2(CO)3⁺_into_these_in_ωB97M-V_eV": 0.78}, {"dissociative ionisation": "e⁻ + FeI2(CO)3 → FeI(CO)3 + I⁺ + 2 e⁻", "eV": {"ωB97M-V": 11.94, "PBE0-D3(BJ)": 11.96, "r²SCAN-D4": 11.74, "B2GP-PLYP-D3(BJ)": 11.14}, "agreement": "They agree on its sign, and span 0.82 eV (7% of ωB97M-V's).", "of_which_eV": {"zero-point": 0.01, "spin–orbit": -0.47}, "dissociation_energy_of_FeI2(CO)3⁺_into_these_in_ωB97M-V_eV": 3.77}, {"dissociative attachment": "e⁻ + FeI2(CO)3 → FeI(CO)3⁻ + I", "eV": {"ωB97M-V": -0.98, "PBE0-D3(BJ)": -1.16, "r²SCAN-D4": -1.65, "B2GP-PLYP-D3(BJ)": -1.22}, "agreement": "They agree on its sign, and span 0.67 eV (68% of ωB97M-V's).", "of_which_eV": {"zero-point": -0.04, "spin–orbit": -0.25}, "dissociation_energy_of_FeI2(CO)3⁻_into_these_in_ωB97M-V_eV": 2.19}, {"dissociative attachment": "e⁻ + FeI2(CO)3 → FeI(CO)3 + I⁻", "eV": {"ωB97M-V": -1.31, "PBE0-D3(BJ)": -1.37, "r²SCAN-D4": -1.65, "B2GP-PLYP-D3(BJ)": -2.04}, "agreement": "They agree on its sign, and span 0.73 eV (56% of ωB97M-V's).", "of_which_eV": {"zero-point": 0.01, "spin–orbit": 0.04}, "dissociation_energy_of_FeI2(CO)3⁻_into_these_in_ωB97M-V_eV": 1.85}, {"ion pair": "e⁻ + FeI2(CO)3 → FeI(CO)3⁺ + I⁻ + e⁻", "eV": {"ωB97M-V": 6.22, "PBE0-D3(BJ)": 6.46, "r²SCAN-D4": 6.89, "B2GP-PLYP-D3(BJ)": 6.47}, "agreement": "They agree on its sign, and span 0.67 eV (11% of ωB97M-V's).", "of_which_eV": {"zero-point": -0.08, "spin–orbit": 0.03}}]}, {"parts": [{"species": "FeI2(CO)2", "name": "dicarbonyldiiodoiron", "spins": {"FeI2(CO)2": "quintet", "FeI2(CO)2⁺": "quartet", "FeI2(CO)2⁻": "quartet"}, "in_ωB97M-V_eV": {"adiabatic ionisation energy, to FeI2(CO)2⁺ (rearranged)": 8.62, "adiabatic electron affinity": 2.84}, "notes": ["FeI2(CO)2⁺ has 1 new I–I contact at a bonding distance (3.16 Å).", "In the search's def2-SVP, the lowest form with the neutral's bonds is a sextet 0.2 eV higher, which may not be a minimum."]}, {"species": "CO", "name": "carbon monoxide", "spins": {"CO": "singlet", "CO⁺": "doublet"}, "in_ωB97M-V_eV": {"adiabatic ionisation energy": 14.21}, "notes": ["No form of CO⁻ was found that holds its electron and lies less than 1 eV above CO, in ωB97X-D3(BJ) and without zero-point energy."]}], "thresholds": [{"bond dissociation energy at 0 K": "FeI2(CO)3 → FeI2(CO)2 + CO", "eV": {"ωB97M-V": 0.18, "PBE0-D3(BJ)": 0.44, "r²SCAN-D4": 0.87, "B2GP-PLYP-D3(BJ)": 0.42}, "agreement": "They agree on its sign, and span 0.69 eV (383% of ωB97M-V's).", "of_which_eV": {"zero-point": -0.13, "spin–orbit": 0.03}}, {"dissociative ionisation": "e⁻ + FeI2(CO)3 → FeI2(CO)2⁺ (rearranged) + CO + 2 e⁻", "eV": {"ωB97M-V": 8.8, "PBE0-D3(BJ)": 8.98, "r²SCAN-D4": 9.49, "B2GP-PLYP-D3(BJ)": 8.98}, "agreement": "They agree on its sign, and span 0.69 eV (8% of ωB97M-V's).", "of_which_eV": {"zero-point": -0.13, "spin–orbit": -0.03}, "dissociation_energy_of_FeI2(CO)3⁺_into_these_in_ωB97M-V_eV": 0.19}, {"dissociative ionisation": "e⁻ + FeI2(CO)3 → FeI2(CO)2 + CO⁺ + 2 e⁻", "eV": {"ωB97M-V": 14.39, "PBE0-D3(BJ)": 14.41, "r²SCAN-D4": 14.7, "B2GP-PLYP-D3(BJ)": 14.45}, "agreement": "They agree on its sign, and span 0.31 eV (2% of ωB97M-V's).", "of_which_eV": {"zero-point": -0.13, "spin–orbit": 0.03}, "dissociation_energy_of_FeI2(CO)3⁺_into_these_in_ωB97M-V_eV": 5.72}, {"dissociative attachment": "e⁻ + FeI2(CO)3 → FeI2(CO)2⁻ + CO", "eV": {"ωB97M-V": -2.66, "PBE0-D3(BJ)": -2.52, "r²SCAN-D4": -2.37, "B2GP-PLYP-D3(BJ)": -2.4}, "agreement": "They agree on its sign, and span 0.29 eV (11% of ωB97M-V's).", "of_which_eV": {"zero-point": -0.13, "spin–orbit": 0.04}, "dissociation_energy_of_FeI2(CO)3⁻_into_these_in_ωB97M-V_eV": 0.5}, {"ion pair": "e⁻ + FeI2(CO)3 → FeI2(CO)2⁻ + CO⁺ + e⁻", "eV": {"ωB97M-V": 11.55, "PBE0-D3(BJ)": 11.45, "r²SCAN-D4": 11.46, "B2GP-PLYP-D3(BJ)": 11.63}, "agreement": "They agree on its sign, and span 0.18 eV (2% of ωB97M-V's).", "of_which_eV": {"zero-point": -0.13, "spin–orbit": 0.04}}]}], "notes": ["In ωB97M-V the lowest dissociative ionisation here is e⁻ + FeI2(CO)3 → FeI2(CO)2⁺ (rearranged) + CO + 2 e⁻, at 8.80 eV. It's the lowest in the other methods too.", "Of the thresholds given, the lowest whose ion keeps its own bonds is e⁻ + FeI2(CO)3 → FeI(CO)3⁺ + I + 2 e⁻, at 9.15 eV.", "In ωB97M-V the lowest dissociative attachment here is e⁻ + FeI2(CO)3 → FeI2(CO)2⁻ + CO, at -2.66 eV. It's the lowest in the other methods too."]}, "structures": [{"species": "FeI2(CO)3", "spin": "triplet", "⟨S²⟩_in_ωB97M-V": 2.05, "spins_relaxed": ["singlet", "triplet", "quintet"], "electronic_energies_of_other_low_spins_over_this_one_eV": {"singlet": {"ωB97M-V": 0.07, "PBE0-D3(BJ)": 0.08, "r²SCAN-D4": -0.29, "B2GP-PLYP-D3(BJ)": -0.18}, "quintet": {"ωB97M-V": 0.08, "PBE0-D3(BJ)": 0.27, "r²SCAN-D4": 0.75, "B2GP-PLYP-D3(BJ)": 0.3}}, "starts_relaxed": {"by the learned potential": 54, "by DFT": 4}, "in_ωB97X-D3(BJ)": {"parts": [{"part": "Fe", "count": 1, "Hirshfeld_charge_e": 0.04, "Hirshfeld_spin": 1.89}, {"part": "I", "count": 2, "distances_Å": {"Fe–I": 2.523}, "Hirshfeld_charge_e": -0.17, "Hirshfeld_spin": 0.06}, {"part": "CO", "count": 1, "distances_Å": {"Fe–C": 2.084}, "Hirshfeld_charge_e": 0.15, "Hirshfeld_spin": 0.04}, {"part": "CO", "count": 2, "distances_Å": {"Fe–C": 1.876}, "Hirshfeld_charge_e": 0.08, "Hirshfeld_spin": -0.03}], "angles_degrees": {"C–Fe–C": [95, 170], "C–Fe–I": [89, 103], "I–Fe–I": [154]}, "zero_point_energy_eV": 0.702, "atoms_Å": "Fe 0.000 0.000 0.000; I 1.661 -0.364 1.863; I -1.435 -0.751 -1.935; C -0.417 2.039 0.123; O -0.642 3.136 0.186; C -1.371 -0.518 1.171; O -2.185 -0.855 1.871; C 1.436 0.199 -1.190; O 2.301 0.293 -1.904"}}, {"species": "FeI2(CO)3⁺", "spin": "doublet", "⟨S²⟩_in_ωB97M-V": 1.76, "spins_relaxed": ["doublet", "quartet", "sextet"], "electronic_energies_of_other_low_spins_over_this_one_eV": {"quartet": {"ωB97M-V": -0.06, "PBE0-D3(BJ)": 0.1, "r²SCAN-D4": 0.59, "B2GP-PLYP-D3(BJ)": 0.08, "note": "This is a mixture of spins (⟨S²⟩ is 4.61 in ωB97M-V), so the pure quartet's gap may differ much."}, "sextet": {"ωB97M-V": 0.01, "PBE0-D3(BJ)": 0.17, "r²SCAN-D4": 0.69, "B2GP-PLYP-D3(BJ)": 0.1}}, "starts_relaxed": {"by the learned potential": 54, "by DFT": 7}, "in_ωB97X-D3(BJ)": {"parts": [{"part": "Fe", "count": 1, "Hirshfeld_charge_e": 0.1, "Hirshfeld_spin": 1.87}, {"part": "I", "count": 1, "distances_Å": {"Fe–I": 2.514}, "Hirshfeld_charge_e": 0.15, "Hirshfeld_spin": -0.49}, {"part": "I", "count": 1, "distances_Å": {"Fe–I": 2.527}, "Hirshfeld_charge_e": 0.16, "Hirshfeld_spin": -0.43}, {"part": "CO", "count": 1, "distances_Å": {"Fe–C": 1.869}, "Hirshfeld_charge_e": 0.15, "Hirshfeld_spin": -0.05}, {"part": "CO", "count": 1, "distances_Å": {"Fe–C": 2.019}, "Hirshfeld_charge_e": 0.22, "Hirshfeld_spin": 0.05}, {"part": "CO", "count": 1, "distances_Å": {"Fe–C": 2.04}, "Hirshfeld_charge_e": 0.22, "Hirshfeld_spin": 0.05}], "angles_degrees": {"C–Fe–C": [93, 119], "C–Fe–I": [91, 94, 95, 117, 124, 165], "I–Fe–I": [74]}, "zero_point_energy_eV": 0.692, "atoms_Å": "Fe 0.000 0.000 0.000; I -2.417 0.644 -0.253; I -0.684 1.004 2.216; C 1.746 -0.255 0.616; O 2.786 -0.397 1.012; C 0.614 1.095 -1.581; O 0.900 1.728 -2.455; C -0.319 -2.001 -0.230; O -0.562 -3.086 -0.334"}}, {"species": "FeI2(CO)3⁻", "spin": "doublet", "⟨S²⟩_in_ωB97M-V": 0.77, "spins_relaxed": ["doublet", "quartet"], "starts_relaxed": {"by the learned potential": 21, "by DFT": 4}, "in_ωB97X-D3(BJ)": {"parts": [{"part": "Fe", "count": 1, "Hirshfeld_charge_e": -0.1, "Hirshfeld_spin": 1.0}, {"part": "I", "count": 2, "distances_Å": {"Fe–I": 2.607}, "Hirshfeld_charge_e": -0.36, "Hirshfeld_spin": 0.04}, {"part": "CO", "count": 1, "distances_Å": {"Fe–C": 1.782}, "Hirshfeld_charge_e": -0.1, "Hirshfeld_spin": -0.04}, {"part": "CO", "count": 2, "distances_Å": {"Fe–C": 1.826}, "Hirshfeld_charge_e": -0.04, "Hirshfeld_spin": -0.01}], "angles_degrees": {"C–Fe–C": [92, 177], "C–Fe–I": [89, 118, 119], "I–Fe–I": [123]}, "zero_point_energy_eV": 0.725, "atoms_Å": "Fe 0.000 0.000 0.000; I 1.578 -1.085 1.769; I -1.201 -1.384 -1.854; C -0.263 1.761 0.070; O -0.431 2.897 0.116; C -1.413 -0.308 1.115; O -2.293 -0.484 1.812; C 1.426 0.207 -1.121; O 2.312 0.350 -1.820"}}], "notes_on_the_results": {"doubts": ["The double hybrid lies 0.81 eV outside the other functionals' range for the anion's vertical detachment energy. Either side may be wrong, as where one determinant describes a species badly.", "The spin–orbit shift, which is only rough for a transition metal's ions, is 0.47 eV for e⁻ + FeI2(CO)3 → FeI(CO)3 + I⁺ + 2 e⁻.", "The methods disagree on the spin of FeI2(CO)3: the singlet is lower in r²SCAN-D4 and B2GP-PLYP-D3(BJ), by up to 0.29 eV. The relaxed FeI2(CO)3 is taken as the triplet in every method.", "The quintet of FeI2(CO)3 lies too close to its triplet to be sure of its spin.", "The methods disagree on the spin of FeI2(CO)3⁺: the quartet is lower in ωB97M-V, by up to 0.06 eV. The relaxed FeI2(CO)3⁺ is taken as the doublet in every method.", "The sextet of FeI2(CO)3⁺ lies too close to its doublet to be sure of its spin.", "In ωB97M-V, FeI2(CO)3⁺ is a mixture of spins (⟨S²⟩ is 1.76, against 0.75 for a pure doublet), and no energy is corrected for that.", "The run of FeI2(CO)3⁺ with spin–orbit coupling didn't converge in its own spin, so its values lack that shift.", "The methods disagree on the spin of FeI(CO)3: the quartet is lower in ωB97M-V, by up to 0.02 eV. The relaxed FeI(CO)3 is taken as the doublet in every method.", "The methods disagree on the spin of FeI(CO)3⁺: the triplet is lower in r²SCAN-D4, by up to 0.08 eV. The relaxed FeI(CO)3⁺ is taken as the quintet in every method.", "The methods disagree on the spin of FeI(CO)3⁻: the singlet is lower in B2GP-PLYP-D3(BJ), by up to 0.92 eV. The relaxed FeI(CO)3⁻ is taken as the triplet in every method.", "In the reference determinant of B2GP-PLYP-D3(BJ), FeI(CO)3⁻ is a mixture of spins (⟨S²⟩ is 2.97, against 2.00 for a pure triplet), which makes B2GP-PLYP-D3(BJ) less sure.", "The methods disagree on the spin of FeI2(CO)2: the triplet is lower in r²SCAN-D4, by up to 0.05 eV. The relaxed FeI2(CO)2 is taken as the quintet in every method.", "In ωB97M-V, FeI2(CO)2⁺ is a mixture of spins (⟨S²⟩ is 4.56, against 3.75 for a pure quartet), and no energy is corrected for that.", "In the reference determinant of B2GP-PLYP-D3(BJ), FeI2(CO)2⁻ is a mixture of spins (⟨S²⟩ is 4.25, against 3.75 for a pure quartet), which makes B2GP-PLYP-D3(BJ) less sure.", "In the reference determinant of B2GP-PLYP-D3(BJ), FeI2(CO)3⁺ at the neutral's structure is a mixture of spins (⟨S²⟩ is 4.09, against 3.75 for a pure quartet), which makes B2GP-PLYP-D3(BJ) less sure.", "In ωB97M-V, FeI2(CO)3 at the anion's structure is a mixture of spins (⟨S²⟩ is 0.26, against 0.00 for a pure singlet), and no energy is corrected for that.", "In PBE0-D3(BJ), r²SCAN-D4 and B2GP-PLYP-D3(BJ) the adiabatic ionisation energy is above the vertical one, by up to 0.63 eV in electronic energy, which a method's own lowest structures and states couldn't give. These are single points on ωB97X-D3(BJ)'s, so at least one of the two values is poor there.", "In r²SCAN-D4 the adiabatic affinity is above the vertical detachment energy, by up to 0.20 eV in electronic energy, which a method's own lowest structures and states couldn't give. These are single points on ωB97X-D3(BJ)'s, so at least one of the two values is poor there."]}, "run_times": ["search over shapes, conformers and spins, with the learned potential OrbMol-v2, 3 runs (7 to 9 atoms): 23 to 50 s each on 4 vCPUs (AMD EPYC).", "ωB97X-D3(BJ) relaxations of a neutral species, with its vibrations, and its single points in four functionals and with spin–orbit coupling, and its ions at that structure, its Hartree–Fock orbitals and its dipole in small fields, in PySCF, 3 runs (7 to 9 atoms): 3,146 to 5,193 s each on 8 vCPUs (AMD EPYC).", "search over the ions' shapes, conformers and spins, with the learned potential OrbMol-v2, 3 runs (7 to 9 atoms): 44 to 63 s each on 4 vCPUs (AMD EPYC).", "ωB97X-D3(BJ) relaxations of a cation, with its vibrations, and its single points in four functionals and with spin–orbit coupling, in PySCF, 3 runs (7 to 9 atoms): 4,238 to 7,876 s each on 8 vCPUs (AMD EPYC).", "ωB97X-D3(BJ) relaxations of an anion, with its vibrations, and its single points in four functionals and with spin–orbit coupling, in PySCF, 3 runs (7 to 9 atoms): 2,945 to 6,275 s each on 8 vCPUs (AMD EPYC).", "ωB97X-D3(BJ) relaxations of a neutral species, with its vibrations, and its single points in four functionals and with spin–orbit coupling, and its ions at that structure, its Hartree–Fock orbitals and its dipole in small fields, in PySCF, 2 runs (1 to 2 atoms): 21 to 43 s each on 4 vCPUs (AMD EPYC).", "ωB97X-D3(BJ) relaxations of a cation, with its vibrations, and its single points in four functionals and with spin–orbit coupling, in PySCF, 2 runs (1 to 2 atoms): 26 to 61 s each on 4 vCPUs (AMD EPYC).", "ωB97X-D3(BJ) relaxations of an anion, with its vibrations, and its single points in four functionals and with spin–orbit coupling, in PySCF (1 atoms): 39 s on 4 vCPUs (AMD EPYC).", "ωB97X-D3(BJ) relaxations of an anion, in PySCF (2 atoms): 14 s on 4 vCPUs (AMD EPYC).", "a repeat of two charges' ωB97M-V single points, for the orbital between them, in PySCF (9 atoms): 514 s on 8 vCPUs (AMD EPYC)."]}